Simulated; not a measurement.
{"formula": "Sc4MoAl3", "space_group": "I4/mmm", "property": "plasma frequency and Fermi velocity", "method": {"name": "r²SCAN", "program": "The DFT code and BoltzTraP2 26.3.1", "known_error": "In our tests on 28 metals, its plasma frequencies missed the measured ones by 13% in the median and were mostly too high, most of all in the magnets Fe and FeSn, at 1.7 and 2.6 times the measured."}, "notes": ["BoltzTraP2 interpolated the bands from 338 irreducible k-points. The sums over the Fermi surface are at 300 K, without spin–orbit coupling. The plasma frequency is Drude's, unscreened. All electrons are taken to have one mean free path λ, which isn't calculated. Correlations that make electrons heavier are left out."], "values": {"plasma_frequency_eV": 2.69, "rms_fermi_velocity_1e5_m_per_s": 3.71, "resistivity_times_mean_free_path_1e-16_ohm_m2": 26.2, "lowest_plasma_frequency_eV": 2.68, "highest_plasma_frequency_eV": 2.7, "resistivity_times_mean_free_path_along_best_axis_1e-16_ohm_m2": 25.8, "resistivity_times_mean_free_path_along_worst_axis_1e-16_ohm_m2": 27.1}, "structure": {"cell": {"a": 4.766, "c": 13.441}, "sites": [["Sc", "8g", 0, 0.5, 0.1202], ["Mo", "2a", 0, 0, 0], ["Al", "2b", 0, 0, 0.5], ["Al", "4e", 0, 0, 0.2438]], "relaxed_in": "r²SCAN", "starting_structure": "a calculated one from the Alexandria database"}, "ground_state": {"method": "r²SCAN", "program": "dft", "energy_above_hull_meV_per_atom": 20, "magnetic_order": "none"}, "notes_on_the_results": {"notes": ["The plasma frequency is 2.70 eV in the ab plane and 2.68 along c, with a root mean square of 2.69. On their own k-mesh, these sums have 0.39 states per eV and atom at the Fermi level.", "The resistivity times λ is 25.8 × 10⁻¹⁶ Ω m² in the ab plane and 27.1 along c, with a harmonic mean of 26.2."]}, "run_times": {"this_property": ["r²SCAN single point with band energies, 2 runs (8 atoms, 256 k-points): 9 s (bands at 60 k-points) and 14 s (bands at 153 k-points) on 4 vCPUs (AMD EPYC).", "r²SCAN single point with band energies, 3 runs (8 atoms, 256 k-points): from 8 s (bands at 338 k-points) to 11 s (bands at 320 k-points) on 16 vCPUs (AMD EPYC), summing to 30 s.", "BoltzTraP2, band interpolation and Boltzmann transport, 3 runs (8 atoms, 4 bands): from 3 s (60 irreducible k-points) to 3 s (338 irreducible k-points) on 4 vCPUs (AMD EPYC), summing to 9 s.", "Together these used 10 vCPU-minutes."]}}